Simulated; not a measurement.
{"formula": "Pd9AuZn2", "space_group": "P4/mmm", "property": "plasma frequency and Fermi velocity", "method": {"name": "r²SCAN", "program": "The DFT code and BoltzTraP2 26.3.1", "known_error": "In our tests on 28 metals, its plasma frequencies missed the measured ones by 13% in the median and were mostly too high, most of all in the magnets Fe and FeSn, at 1.7 and 2.6 times the measured."}, "notes": ["BoltzTraP2 interpolated the bands from 13311 irreducible k-points. The sums over the Fermi surface are at 300 K, without spin–orbit coupling. The plasma frequency is Drude's, unscreened. All electrons are taken to have one mean free path λ, which isn't calculated. Correlations that make electrons heavier are left out."], "structure": {"cell": {"a": 3.925, "c": 11.561}, "sites": [["Pd", "1a", 0, 0, 0], ["Pd", "2e", 0, 0.5, 0.5], ["Pd", "2g", 0, 0, 0.3369], ["Pd", "4i", 0, 0.5, 0.1744], ["Au", "1c", 0.5, 0.5, 0], ["Zn", "2h", 0.5, 0.5, 0.3365]], "relaxed_in": "r²SCAN", "starting_structure": "a calculated one from the Alexandria database"}, "values": {"plasma_frequency_eV": 4.81, "rms_fermi_velocity_1e5_m_per_s": 3.68, "resistivity_times_mean_free_path_1e-16_ohm_m2": 9.96, "lowest_plasma_frequency_eV": 4.44, "highest_plasma_frequency_eV": 4.99, "resistivity_times_mean_free_path_along_best_axis_1e-16_ohm_m2": 9.35, "resistivity_times_mean_free_path_along_worst_axis_1e-16_ohm_m2": 11.5}, "ground_state": {"method": "r²SCAN", "program": "dft", "energy_above_hull_meV_per_atom": 18, "magnetic_order": "none"}, "notes_on_the_results": {"notes": ["The plasma frequency is 4.99 eV in the ab plane and 4.44 along c, with a root mean square of 4.81. On their own k-mesh, these sums have 0.97 states per eV and atom at the Fermi level.", "The resistivity times λ is 9.35 × 10⁻¹⁶ Ω m² in the ab plane and 11.5 along c, with a harmonic mean of 9.96."]}, "run_times": {"this_property": ["r²SCAN single point with band energies (12 atoms, 256 k-points, bands at 56 k-points): 21 s on 4 vCPUs (AMD EPYC).", "r²SCAN single point with band energies, 36 runs (12 atoms, 256 k-points): from 11 s (bands at 126 k-points) to 30 s (bands at 320 k-points) on 16 vCPUs, summing to 14 min.", "BoltzTraP2, band interpolation and Boltzmann transport, 5 runs (12 atoms, 12 bands): from 8 s (56 irreducible k-points) to 26 s (1,800 irreducible k-points) on 4 vCPUs (AMD EPYC), summing to 62 s.", "BoltzTraP2, band interpolation and Boltzmann transport, 2 runs (12 atoms, 12 bands): 1.7 min (4,908 irreducible k-points) and 16 min (13,311 irreducible k-points) on 32 vCPUs (AMD EPYC).", "Together these used 13 vCPU-hours."]}}